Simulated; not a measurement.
{"material": "YAs on ZnTe(110)", "family": "semiconductors under one contact", "design": {"semiconductor": "ZnTe", "face": "(110)", "contact": "YAs"}, "name": "YAs on ZnTe(110)", "semiconductor": "ZnTe", "semiconductor_face": "(110)", "contact": "YAs", "contact_structure": "rock salt", "contact_space_group": "Fm-3m", "spin": "none, so any magnetic order is left out", "terminating_element": null, "segregated_element": null, "method": "Periodic cells of alternating semiconductor and contact, each with two interfaces and its own orientation of the contact, which takes the strain. The learned potential PET-MAD chose each cell's endings and arrangement. Our DFT code then relaxed all but the semiconductor's middle in r²SCAN (PAW, 480 eV). A barrier joins r²SCAN's Fermi level to the bulk's HSE06 band edges through the electrostatic potential in that middle, with spin–orbit coupling in the valence edge. It and the interface energy are means of the cell's two interfaces. The interface energy is against the bulk semiconductor and the strained contact, whose strain energy is the learned potential's, at the chemical potentials given, which are in the middle of any range that is left free, and against the pure element for any added atoms. That with no reservoir has each cell at the potentials that favour it least, of those that the two crystals allow. A relaxation has settled once its forces are under 0.12 eV/Å and the next step promises under 0.03 eV, or once they are under 0.35 eV/Å and two steps have gained under 0.03 eV.", "check_against_measurements": {"summary": "The calculated electron barriers were compared with 84 published values, for cleanly laid metals and a few silicides on 16 semiconductors, and their difference between two semiconductors under one contact was 0.42 eV off (root mean square), or 0.38 eV without two partly finished cases. Diamond, SiC, GaN and ZnO were then set aside, as their barriers had been 0.6 to 1.2 eV off in separate checks of changing the contact, and on the other eleven it was 0.30 eV off, against 0.58 eV for predicting none, with barriers that were 0.16 eV too low on average, and nearly 0.4 eV on ZnS, ZnTe and CdTe. The difference between two contacts on one III–V crystal was worse than predicting none, and so was that between two nitrides or other such compounds on Si or Ge. On Ge, counting a later comparison, six of the seven contacts that were calculated under 0.35 eV measure 0.49 to 0.60. The ordered alloys, InAs, GaSb, AlSb, AlP, BP, BAs, BeTe, CdSe, the polar faces of CdS, compound contacts on any of these but Si and Ge, hole barriers, interface energies and the effect of changing the face are unchecked.", "properties": {"electron barrier": {"bar": "missed, with an error in a change of 0.42 eV, against a bar of 0.40 and 1.50 for predicting no change, once two partly finished cases are counted", "least_change_taken_as_resolved": "0.45 eV"}}, "failed": {"a barrier's change between two contacts on one III–V crystal": "an error in a change of 0.22 eV, against a bar of 0.40 and 0.17 for predicting no change", "a barrier's change between two nitrides or other such compounds on Si or Ge": "an error in a change of 0.36 eV, against a bar of 0.40 and 0.26 for predicting no change"}}, "notes": ["arsenic's chemical potential is against its layers as r²SCAN relaxed them, which lie much further apart than in grey arsenic", "every interface is clean and at 0 K; the search lets the outer 3 to 4 Å of each crystal mix, which for a reactive metal can take up most or all of the contact, as that may be only 11 Å thick", "the search is short and can miss the lowest arrangement, and the barriers have no image lowering or band bending", "the k-mesh is shifted to leave out the zone's centre, so states at a band's very edge aren't sampled; a negative barrier means that the Fermi level lies in the band, and its size is rough", "VASP supplied the band edges' small steps from the k-mesh to the true extrema, and the spin–orbit shift"], "caution": "Some of these results are doubtful; see the notes after them.", "electron_barrier_eV": 0.69, "hole_barrier_eV": 1.27, "hse06_band_gap_eV": 1.96, "interface_energy_J_per_m2": 0.26, "interface_energy_with_no_reservoir_J_per_m2": 1.05, "values_are": "means over the cells", "cells_without_a_result": 0, "barrier_standard_error_eV": 0.3, "barrier_standard_error_is": "from these cells' scatter", "chemical_potentials_against_the_elements_eV": {"Zn": -0.57, "Te": -0.57, "Y": -1.83, "As": -1.83}, "cells": [{"contact_face": "(110)", "contact_strains_percent": [5.0, 5.0], "area_angstrom2": 52.9, "formula": "As12Te24Y15Zn22", "electron_barrier_eV": 0.19, "hole_barrier_eV": 1.77, "interface_energy_J_per_m2": -0.05, "rough_electron_barriers_at_the_semiconductors_upper_and_lower_faces_from_the_field_in_its_middle_eV": [0.02, 0.37], "k_mesh": [4, 4, 1], "largest_force_eV_per_angstrom": 0.062, "relaxation_settled": true, "thickest_mixed_layer_angstrom": 0.0, "contact_atoms": 27, "contact_atoms_over_3.6_angstrom_from_the_semiconductors": 18, "structure_from_the_learned_potential": {"lattice_angstrom": [[4.324, 6.115, 0.0], [-4.324, 6.115, 0.0], [0.011, -0.136, 38.415]], "species": ["Y", "As", "As", "Y", "Y", "Y", "As", "As", "Y", "Zn", "Zn", "Te", "Te", "Zn", "Te", "Te", "Zn", "Te", "Te", "Zn", "Zn", "Te", "Te", "Zn", "Zn", "Te", "Te", "Zn", "Zn", "Te", "Te", "Zn", "Zn", "Te", "Te", "Zn", "Zn", "Te", "Te", "Zn", "Zn", "Te", "Te", "Zn", "Zn", "Te", "Te", "Zn", "Zn", "Zn", "Zn", "Te", "Te", "Te", "Te", "Y", "Y", "As", "As", "Y", "Y", "Y", "Y", "As", "As", "Y", "Y", "As", "As", "Y", "Y", "As", "As"], "cartesian_positions_angstrom": [[2.158, 4.955, -16.3], [2.157, 8.036, -16.228], [-2.167, 7.988, -16.221], [-2.163, 4.954, -16.212], [0.001, 8.018, -14.292], [-0.013, 1.908, -14.29], [-0.121, 11.067, -14.281], [0.11, 4.954, -14.274], [2.161, 4.876, -12.289], [-3.293, 4.964, -12.172], [-1.016, 5.075, -12.148], [2.153, 7.885, -12.041], [-2.172, 7.923, -12.047], [-2.158, 3.086, -9.743], [-0.08, 10.725, -9.737], [0.084, 4.605, -9.732], [-2.152, 9.062, -9.628], [2.16, 7.677, -7.588], [-2.163, 7.574, -7.535], [4.281, 6.132, -7.525], [0.042, 6.131, -7.525], [0.0, 10.701, -5.405], [0.0, 4.586, -5.405], [2.162, 3.057, -5.405], [-2.162, 3.057, -5.405], [-2.162, 7.643, -3.243], [2.162, 7.643, -3.243], [-4.324, 6.115, -3.243], [0.0, 6.115, -3.243], [0.0, 10.701, -1.081], [0.0, 4.586, -1.081], [-2.162, 9.172, -1.081], [-2.162, 3.057, -1.081], [-2.162, 7.643, 1.081], [2.162, 7.643, 1.081], [-4.324, 6.115, 1.081], [0.0, 6.115, 1.081], [0.0, 10.701, 3.243], [0.0, 4.586, 3.243], [-2.162, 9.172, 3.243], [-2.162, 3.057, 3.243], [-2.162, 7.643, 5.405], [2.162, 7.643, 5.405], [-4.324, 6.115, 5.405], [0.0, 6.115, 5.405], [0.002, 4.539, 7.548], [0.002, 10.654, 7.548], [-2.158, 9.14, 7.554], [2.166, 9.14, 7.554], [0.012, 6.067, 9.607], [0.012, 12.182, 9.607], [-2.156, 7.705, 9.827], [2.168, 7.705, 9.828], [0.003, 10.877, 11.975], [0.003, 4.763, 11.975], [0.008, 7.841, 12.261], [0.009, 1.726, 12.261], [2.17, 7.876, 14.136], [-2.154, 7.876, 14.137], [-2.153, 4.836, 14.267], [2.17, 4.836, 14.266], [0.011, 7.873, 16.197], [0.01, 1.758, 16.197], [0.007, 10.934, 16.172], [0.009, 4.819, 16.172], [-2.152, 4.817, 18.192], [2.172, 4.817, 18.196], [-2.154, 7.876, 18.174], [2.17, 7.877, 18.175], [0.008, 7.875, 20.168], [0.011, 1.76, 20.168], [0.023, 10.934, 20.173], [-0.008, 4.82, 20.173]]}, "structure_relaxed_in_r2scan": {"lattice_angstrom": [[4.324, 6.115, 0.0], [-4.324, 6.115, 0.0], [0.011, -0.139, 38.365]], "species": ["Y", "As", "As", "Y", "Y", "Y", "As", "As", "Y", "Zn", "Zn", "Te", "Te", "Zn", "Te", "Te", "Zn", "Te", "Te", "Zn", "Zn", "Te", "Te", "Zn", "Zn", "Te", "Te", "Zn", "Zn", "Te", "Te", "Zn", "Zn", "Te", "Te", "Zn", "Zn", "Te", "Te", "Zn", "Zn", "Te", "Te", "Zn", "Zn", "Te", "Te", "Zn", "Zn", "Zn", "Zn", "Te", "Te", "Te", "Te", "Y", "Y", "As", "As", "Y", "Y", "Y", "Y", "As", "As", "Y", "Y", "As", "As", "Y", "Y", "As", "As"], "cartesian_positions_angstrom": [[2.157, 4.964, -16.319], [2.16, 8.035, -16.209], [-2.166, 8.002, -16.194], [-2.164, 4.963, -16.245], [0.011, 8.012, -14.322], [-0.017, 1.901, -14.317], [-0.071, 11.072, -14.275], [0.065, 4.96, -14.266], [2.165, 4.891, -12.389], [-3.283, 4.931, -12.149], [-1.022, 5.111, -12.123], [2.158, 7.864, -12.021], [-2.164, 7.97, -12.04], [-2.16, 3.1, -9.777], [-0.078, 10.701, -9.699], [0.072, 4.592, -9.698], [-2.162, 9.055, -9.641], [2.162, 7.687, -7.572], [-2.163, 7.578, -7.512], [4.276, 6.131, -7.552], [0.047, 6.131, -7.551], [0.0, 10.701, -5.405], [0.0, 4.586, -5.405], [2.162, 3.057, -5.405], [-2.162, 3.057, -5.405], [-2.162, 7.643, -3.243], [2.162, 7.643, -3.243], [-4.324, 6.115, -3.243], [0.0, 6.115, -3.243], [0.0, 10.701, -1.081], [0.0, 4.586, -1.081], [-2.162, 9.172, -1.081], [-2.162, 3.057, -1.081], [-2.162, 7.643, 1.081], [2.162, 7.643, 1.081], [-4.324, 6.115, 1.081], [0.0, 6.115, 1.081], [0.0, 10.701, 3.243], [0.0, 4.586, 3.243], [-2.162, 9.172, 3.243], [-2.162, 3.057, 3.243], [-2.162, 7.643, 5.405], [2.162, 7.643, 5.405], [-4.324, 6.115, 5.405], [0.0, 6.115, 5.405], [0.003, 4.553, 7.533], [0.004, 10.668, 7.533], [-2.158, 9.14, 7.598], [2.165, 9.139, 7.598], [0.007, 6.067, 9.636], [0.007, 12.182, 9.636], [-2.155, 7.684, 9.803], [2.168, 7.683, 9.804], [0.01, 10.877, 11.964], [0.007, 4.762, 11.963], [0.006, 7.846, 12.309], [0.007, 1.731, 12.309], [2.169, 7.88, 14.138], [-2.155, 7.88, 14.138], [-2.154, 4.832, 14.266], [2.17, 4.832, 14.262], [0.008, 7.883, 16.186], [0.008, 1.769, 16.186], [0.007, 10.937, 16.147], [0.009, 4.822, 16.147], [-2.154, 4.822, 18.166], [2.171, 4.822, 18.154], [-2.154, 7.878, 18.157], [2.17, 7.878, 18.157], [0.007, 7.88, 20.113], [0.009, 1.765, 20.114], [0.014, 10.937, 20.156], [0.003, 4.822, 20.156]]}}, {"contact_face": "(100)", "contact_strains_percent": [5.0, -1.0], "area_angstrom2": 105.8, "formula": "As29Te53Y32Zn51", "electron_barrier_eV": 1.22, "hole_barrier_eV": 0.74, "interface_energy_J_per_m2": 0.41, "k_mesh": [4, 2, 1], "largest_force_eV_per_angstrom": 0.104, "relaxation_settled": true, "thickest_mixed_layer_angstrom": 0.6, "contact_atoms": 61, "contact_atoms_over_3.6_angstrom_from_the_semiconductors": 41, "structure_from_the_learned_potential": {"lattice_angstrom": [[8.647, 0.0, 0.0], [0.0, 12.229, 0.0], [0.117, -2.823, 43.654]], "species": ["As", "As", "As", "As", "Y", "Y", "Y", "Y", "As", "As", "Y", "Y", "Y", "Y", "As", "Y", "Y", "As", "As", "As", "As", "Y", "Y", "As", "Zn", "Zn", "Y", "Y", "Zn", "Te", "Te", "Te", "Te", "Te", "Zn", "Te", "Zn", "Zn", "Zn", "Te", "Te", "Zn", "Zn", "Te", "Te", "Te", "Te", "Zn", "Zn", "Te", "Te", "Te", "Te", "Zn", "Zn", "Zn", "Zn", "Te", "Te", "Te", "Te", "Zn", "Zn", "Zn", "Zn", "Te", "Te", "Te", "Te", "Zn", "Zn", "Zn", "Zn", "Te", "Te", "Te", "Te", "Zn", "Zn", "Zn", "Zn", "Te", "Te", "Te", "Te", "Zn", "Zn", "Zn", "Zn", "Te", "Te", "Te", "Te", "Zn", "Zn", "Zn", "Zn", "Zn", "Zn", "Zn", "Zn", "Te", "Te", "Te", "Te", "Te", "Te", "Zn", "Zn", "Te", "Te", "Zn", "Zn", "Zn", "Zn", "Te", "Te", "Zn", "Zn", "Te", "Te", "Te", "Te", "Te", "Te", "Zn", "Zn", "Zn", "Zn", "As", "As", "Te", "Y", "Y", "As", "As", "Y", "Y", "As", "Y", "Y", "Y", "Y", "As", "As", "Y", "Y", "As", "As", "Y", "Y", "As", "As", "Y", "Y", "Y", "Y", "Y", "Y", "As", "As", "As", "As", "As", "As"], "cartesian_positions_angstrom": [[6.365, 11.694, -18.208], [2.043, 11.692, -18.229], [2.049, 3.56, -18.209], [6.379, 3.565, -18.21], [4.23, 1.512, -18.283], [-0.126, 1.502, -18.224], [-0.143, 9.669, -18.137], [4.222, 9.669, -18.146], [2.042, 7.632, -18.1], [6.377, 7.623, -18.108], [-0.098, 5.596, -18.14], [4.209, 5.592, -18.136], [6.322, 11.747, -15.285], [2.038, 11.724, -15.422], [4.191, 1.535, -15.493], [2.018, 3.46, -15.348], [6.444, 3.475, -15.351], [-0.104, 1.456, -15.369], [-0.108, 9.702, -15.143], [-0.083, 5.579, -15.226], [4.238, 5.552, -15.216], [2.107, 7.705, -15.175], [6.346, 7.683, -15.207], [4.204, 9.721, -15.229], [5.303, 11.561, -12.279], [4.408, 1.488, -13.057], [4.284, 5.352, -12.382], [-0.006, 5.373, -12.4], [7.312, 10.164, -12.875], [6.485, 3.086, -12.276], [2.208, 2.954, -12.279], [2.14, 7.485, -12.055], [6.484, 7.526, -12.023], [8.61, 10.706, -10.077], [2.09, 9.162, -9.906], [4.335, 10.618, -9.887], [6.524, 9.148, -9.727], [6.471, 3.252, -9.448], [2.168, 3.214, -9.502], [4.314, 4.704, -9.416], [0.005, 4.675, -9.45], [8.642, 12.08, -7.721], [4.324, 12.136, -7.654], [2.158, 7.766, -7.611], [6.497, 7.693, -7.545], [6.492, 1.426, -7.591], [2.15, 1.426, -7.603], [4.301, 6.292, -7.381], [0.032, 6.265, -7.403], [0.0, 10.701, -5.405], [0.0, 4.586, -5.405], [4.324, 10.701, -5.405], [4.324, 4.586, -5.405], [2.162, 3.057, -5.405], [2.162, 9.172, -5.405], [6.486, 3.057, -5.405], [6.486, 9.172, -5.405], [2.162, 1.529, -3.243], [2.162, 7.643, -3.243], [6.486, 1.529, -3.243], [6.486, 7.643, -3.243], [4.324, 6.115, -3.243], [4.324, 0.0, -3.243], [0.0, 6.115, -3.243], [0.0, 0.0, -3.243], [4.324, 4.586, -1.081], [4.324, 10.701, -1.081], [0.0, 4.586, -1.081], [0.0, 10.701, -1.081], [6.486, 9.172, -1.081], [6.486, 3.057, -1.081], [2.162, 9.172, -1.081], [2.162, 3.057, -1.081], [6.486, 7.643, 1.081], [6.486, 1.529, 1.081], [2.162, 7.643, 1.081], [2.162, 1.529, 1.081], [0.0, 0.0, 1.081], [0.0, 6.115, 1.081], [4.324, 0.0, 1.081], [4.324, 6.115, 1.081], [0.0, 10.701, 3.243], [0.0, 4.586, 3.243], [4.324, 10.701, 3.243], [4.324, 4.586, 3.243], [2.162, 3.057, 3.243], [2.162, 9.172, 3.243], [6.486, 3.057, 3.243], [6.486, 9.172, 3.243], [2.162, 1.529, 5.405], [2.162, 7.643, 5.405], [6.486, 1.529, 5.405], [6.486, 7.643, 5.405], [4.324, 6.115, 5.405], [4.324, 0.0, 5.405], [0.0, 6.115, 5.405], [0.0, 0.0, 5.405], [2.162, 3.075, 7.543], [6.485, 3.075, 7.543], [6.488, 9.181, 7.543], [2.163, 9.181, 7.543], [8.646, 4.584, 7.589], [4.324, 10.724, 7.59], [4.323, 4.584, 7.59], [0.0, 10.725, 7.593], [6.488, 7.531, 9.625], [2.162, 7.531, 9.625], [4.323, 0.096, 9.718], [-0.0, 0.099, 9.721], [2.162, 1.623, 9.744], [6.483, 1.622, 9.744], [0.002, 6.018, 9.83], [4.326, 6.019, 9.831], [2.156, 9.241, 11.556], [6.49, 9.241, 11.556], [4.322, 10.668, 11.769], [-0.002, 10.678, 11.778], [2.162, 3.104, 11.951], [6.487, 3.104, 11.95], [-0.0, 4.628, 12.16], [4.324, 4.626, 12.159], [2.16, 7.91, 13.807], [6.493, 7.911, 13.808], [6.487, 1.206, 13.849], [2.163, 1.206, 13.849], [4.325, 11.907, 14.116], [0.001, 11.889, 14.152], [4.327, 6.499, 14.169], [0.002, 6.474, 14.208], [4.323, 10.882, 16.549], [-0.001, 10.946, 16.571], [-0.001, 2.834, 16.691], [2.122, 8.872, 16.724], [6.526, 8.871, 16.726], [-0.001, 6.716, 16.772], [4.323, 6.814, 16.772], [6.365, 0.726, 16.789], [2.281, 0.726, 16.789], [4.324, 2.816, 16.887], [6.359, 4.833, 16.967], [2.286, 4.831, 16.971], [0.001, 10.945, 19.598], [4.326, 10.925, 19.616], [2.159, 8.892, 19.613], [6.489, 8.892, 19.616], [0.001, 6.841, 19.669], [4.326, 6.861, 19.703], [6.492, 0.726, 19.671], [2.156, 0.726, 19.671], [4.325, 2.755, 19.74], [0.003, 2.763, 19.781], [2.16, 4.812, 19.758], [6.487, 4.812, 19.754], [2.152, 8.88, 22.542], [2.173, 4.816, 22.639], [2.166, 0.723, 22.571], [6.5, 8.881, 22.552], [6.483, 4.814, 22.631], [6.493, 0.725, 22.568], [0.003, 10.917, 22.512], [0.001, 6.845, 22.59], [0.003, 2.775, 22.624], [4.325, 10.917, 22.498], [4.325, 6.847, 22.583], [4.327, 2.774, 22.625]]}, "structure_relaxed_in_r2scan": {"lattice_angstrom": [[8.647, 0.0, 0.0], [0.0, 12.229, 0.0], [0.116, -2.819, 43.658]], "species": ["As", "As", "As", "As", "Y", "Y", "Y", "Y", "As", "As", "Y", "Y", "Y", "Y", "As", "Y", "Y", "As", "As", "As", "As", "Y", "Y", "As", "Zn", "Zn", "Y", "Y", "Zn", "Te", "Te", "Te", "Te", "Te", "Zn", "Te", "Zn", "Zn", "Zn", "Te", "Te", "Zn", "Zn", "Te", "Te", "Te", "Te", "Zn", "Zn", "Te", "Te", "Te", "Te", "Zn", "Zn", "Zn", "Zn", "Te", "Te", "Te", "Te", "Zn", "Zn", "Zn", "Zn", "Te", "Te", "Te", "Te", "Zn", "Zn", "Zn", "Zn", "Te", "Te", "Te", "Te", "Zn", "Zn", "Zn", "Zn", "Te", "Te", "Te", "Te", "Zn", "Zn", "Zn", "Zn", "Te", "Te", "Te", "Te", "Zn", "Zn", "Zn", "Zn", "Zn", "Zn", "Zn", "Zn", "Te", "Te", "Te", "Te", "Te", "Te", "Zn", "Zn", "Te", "Te", "Zn", "Zn", "Zn", "Zn", "Te", "Te", "Zn", "Zn", "Te", "Te", "Te", "Te", "Te", "Te", "Zn", "Zn", "Zn", "Zn", "As", "As", "Te", "Y", "Y", "As", "As", "Y", "Y", "As", "Y", "Y", "Y", "Y", "As", "As", "Y", "Y", "As", "As", "Y", "Y", "As", "As", "Y", "Y", "Y", "Y", "Y", "Y", "As", "As", "As", "As", "As", "As"], "cartesian_positions_angstrom": [[6.364, 11.697, -18.213], [2.043, 11.694, -18.222], [2.042, 3.562, -18.222], [6.38, 3.561, -18.22], [4.221, 1.514, -18.288], [-0.122, 1.507, -18.227], [-0.141, 9.673, -18.126], [4.212, 9.673, -18.132], [2.044, 7.635, -18.098], [6.375, 7.627, -18.104], [-0.101, 5.597, -18.141], [4.204, 5.592, -18.146], [6.315, 11.756, -15.303], [2.036, 11.728, -15.414], [4.187, 1.559, -15.498], [2.029, 3.463, -15.373], [6.426, 3.48, -15.372], [-0.104, 1.46, -15.349], [-0.108, 9.698, -15.141], [-0.091, 5.577, -15.221], [4.233, 5.558, -15.213], [2.09, 7.7, -15.187], [6.344, 7.68, -15.226], [4.195, 9.719, -15.203], [5.288, 11.55, -12.302], [4.352, 1.408, -13.04], [4.288, 5.336, -12.392], [-0.003, 5.372, -12.41], [7.206, 10.111, -12.926], [6.48, 3.09, -12.289], [2.193, 2.955, -12.273], [2.146, 7.478, -12.03], [6.501, 7.511, -11.992], [8.645, 10.717, -10.047], [2.106, 9.169, -9.913], [4.362, 10.612, -9.908], [6.554, 9.161, -9.724], [6.471, 3.241, -9.482], [2.173, 3.215, -9.516], [4.319, 4.694, -9.408], [0.005, 4.665, -9.44], [8.652, 12.073, -7.729], [4.334, 12.13, -7.681], [2.166, 7.769, -7.604], [6.51, 7.693, -7.537], [6.501, 1.428, -7.592], [2.159, 1.424, -7.601], [4.306, 6.295, -7.392], [0.044, 6.265, -7.412], [0.0, 10.701, -5.405], [0.0, 4.586, -5.405], [4.324, 10.701, -5.405], [4.324, 4.586, -5.405], [2.162, 3.057, -5.405], [2.162, 9.172, -5.405], [6.486, 3.057, -5.405], [6.486, 9.172, -5.405], [2.162, 1.529, -3.243], [2.162, 7.643, -3.243], [6.486, 1.529, -3.243], [6.486, 7.643, -3.243], [4.324, 6.115, -3.243], [4.324, 0.0, -3.243], [0.0, 6.115, -3.243], [0.0, 0.0, -3.243], [4.324, 4.586, -1.081], [4.324, 10.701, -1.081], [0.0, 4.586, -1.081], [0.0, 10.701, -1.081], [6.486, 9.172, -1.081], [6.486, 3.057, -1.081], [2.162, 9.172, -1.081], [2.162, 3.057, -1.081], [6.486, 7.643, 1.081], [6.486, 1.529, 1.081], [2.162, 7.643, 1.081], [2.162, 1.529, 1.081], [0.0, 0.0, 1.081], [0.0, 6.115, 1.081], [4.324, 0.0, 1.081], [4.324, 6.115, 1.081], [0.0, 10.701, 3.243], [0.0, 4.586, 3.243], [4.324, 10.701, 3.243], [4.324, 4.586, 3.243], [2.162, 3.057, 3.243], [2.162, 9.172, 3.243], [6.486, 3.057, 3.243], [6.486, 9.172, 3.243], [2.162, 1.529, 5.405], [2.162, 7.643, 5.405], [6.486, 1.529, 5.405], [6.486, 7.643, 5.405], [4.324, 6.115, 5.405], [4.324, 0.0, 5.405], [0.0, 6.115, 5.405], [0.0, 0.0, 5.405], [2.16, 3.079, 7.542], [6.485, 3.079, 7.542], [6.486, 9.184, 7.544], [2.161, 9.184, 7.544], [8.646, 4.587, 7.588], [4.323, 10.724, 7.59], [4.323, 4.586, 7.585], [-0.0, 10.725, 7.592], [6.486, 7.534, 9.621], [2.16, 7.534, 9.621], [4.322, 0.1, 9.731], [-0.002, 0.098, 9.734], [2.16, 1.622, 9.734], [6.484, 1.621, 9.733], [-0.001, 6.02, 9.845], [4.323, 6.025, 9.836], [2.156, 9.238, 11.562], [6.488, 9.239, 11.562], [4.322, 10.669, 11.768], [-0.002, 10.678, 11.779], [2.159, 3.1, 11.948], [6.486, 3.099, 11.948], [-0.002, 4.627, 12.163], [4.322, 4.625, 12.146], [2.161, 7.901, 13.797], [6.486, 7.903, 13.797], [6.481, 1.215, 13.834], [2.163, 1.216, 13.835], [4.322, 11.925, 14.122], [-0.0, 11.92, 14.157], [4.324, 6.499, 14.18], [-0.001, 6.498, 14.224], [4.322, 10.886, 16.511], [-0.002, 10.936, 16.531], [-0.001, 2.835, 16.696], [2.124, 8.867, 16.738], [6.519, 8.866, 16.74], [0.001, 6.729, 16.782], [4.324, 6.811, 16.78], [6.37, 0.731, 16.808], [2.278, 0.731, 16.808], [4.323, 2.825, 16.86], [6.368, 4.836, 17.003], [2.278, 4.836, 17.004], [-0.001, 10.941, 19.625], [4.324, 10.925, 19.637], [2.16, 8.892, 19.607], [6.486, 8.893, 19.609], [-0.002, 6.847, 19.718], [4.322, 6.864, 19.743], [6.493, 0.728, 19.664], [2.154, 0.729, 19.664], [4.322, 2.758, 19.753], [0.002, 2.762, 19.804], [2.16, 4.816, 19.766], [6.486, 4.816, 19.763], [2.151, 8.884, 22.558], [2.164, 4.818, 22.664], [2.163, 0.73, 22.58], [6.492, 8.882, 22.57], [6.482, 4.813, 22.654], [6.488, 0.735, 22.576], [0.001, 10.919, 22.513], [0.0, 6.848, 22.603], [-0.0, 2.78, 22.624], [4.321, 10.922, 22.491], [4.323, 6.85, 22.599], [4.326, 2.775, 22.622]]}}, {"contact_face": "(100)", "contact_strains_percent": [5.0, -1.0], "area_angstrom2": 105.8, "formula": "As25Te52Y30Zn48", "electron_barrier_eV": 0.67, "hole_barrier_eV": 1.29, "interface_energy_J_per_m2": 0.41, "rough_electron_barriers_at_the_semiconductors_upper_and_lower_faces_from_the_field_in_its_middle_eV": [0.4, 0.93], "k_mesh": [4, 2, 1], "largest_force_eV_per_angstrom": 0.076, "relaxation_settled": true, "thickest_mixed_layer_angstrom": 2.5, "contact_atoms": 55, "contact_atoms_over_3.6_angstrom_from_the_semiconductors": 35, "structure_from_the_learned_potential": {"lattice_angstrom": [[0.0, 6.115, 0.0], [-17.295, 0.0, 0.0], [3.787, -0.145, 42.261]], "species": ["Y", "As", "As", "Y", "As", "Y", "As", "Y", "As", "As", "Y", "Y", "Y", "As", "Y", "Y", "Y", "As", "Y", "As", "Y", "As", "As", "Te", "Zn", "Zn", "Zn", "Zn", "Y", "Te", "Te", "Te", "Te", "Te", "Te", "Zn", "Te", "Zn", "Zn", "Zn", "Zn", "Zn", "Zn", "Te", "Te", "Te", "Te", "Zn", "Te", "Te", "Te", "Te", "Zn", "Zn", "Zn", "Zn", "Te", "Te", "Te", "Te", "Zn", "Zn", "Zn", "Zn", "Te", "Te", "Te", "Te", "Zn", "Zn", "Zn", "Zn", "Te", "Te", "Te", "Te", "Zn", "Zn", "Zn", "Zn", "Te", "Te", "Te", "Te", "Zn", "Zn", "Zn", "Zn", "Te", "Te", "Te", "Te", "Zn", "Zn", "Zn", "Zn", "Zn", "Zn", "Te", "Zn", "Zn", "Te", "Te", "Te", "Te", "Te", "Zn", "Te", "Zn", "Zn", "Te", "Zn", "Zn", "Zn", "Zn", "Zn", "Te", "Te", "Te", "Te", "Te", "Te", "Te", "Te", "Y", "Y", "Y", "As", "As", "Y", "Y", "As", "As", "As", "Y", "Y", "Y", "Y", "Y", "As", "As", "Y", "As", "Y", "Y", "Y", "Y", "Y", "Y", "As", "As", "As", "As", "As", "As"], "cartesian_positions_angstrom": [[-16.852, 2.091, -18.09], [-16.868, 5.145, -18.064], [-5.321, 5.147, -18.065], [-11.102, 2.064, -18.033], [-2.451, 2.078, -18.01], [-5.323, 2.1, -18.038], [-11.088, 5.124, -17.981], [-2.434, 5.137, -18.008], [-13.962, 2.061, -17.921], [-8.215, 2.069, -17.937], [-13.986, 5.122, -17.975], [-8.203, 5.128, -17.966], [-5.307, 5.141, -15.27], [-16.919, 2.09, -15.269], [-16.836, 5.133, -15.245], [-11.138, 5.106, -15.199], [-2.442, 2.079, -15.142], [-5.266, 2.089, -15.129], [-8.081, 2.009, -15.056], [-13.983, 5.083, -15.04], [-14.139, 2.053, -15.023], [-8.227, 5.104, -15.013], [-2.447, 5.118, -14.996], [-11.104, 2.051, -14.709], [-5.781, 3.313, -12.948], [-16.87, 3.006, -12.936], [-6.829, 5.476, -12.681], [-16.372, 5.393, -12.189], [-2.142, 4.946, -12.143], [-1.986, 1.889, -11.982], [-14.93, 1.523, -11.917], [-7.518, 1.697, -11.856], [-12.98, 4.705, -9.917], [-4.346, 4.619, -9.887], [-8.684, 4.746, -9.847], [-14.987, 3.055, -9.681], [-17.31, 4.628, -9.659], [-6.67, 3.116, -9.629], [-2.217, 3.104, -9.494], [-10.844, 3.451, -9.228], [-12.998, 6.027, -7.638], [-4.339, 6.05, -7.609], [-8.622, 6.104, -7.592], [-6.457, 1.52, -7.57], [-15.112, 1.53, -7.554], [-10.823, 1.485, -7.544], [-2.182, 1.472, -7.523], [-17.26, 0.053, -7.504], [-12.971, 4.586, -5.405], [-8.647, 4.586, -5.405], [-4.324, 4.586, -5.405], [0.0, 4.586, -5.405], [-10.809, 3.057, -5.405], [-6.486, 3.057, -5.405], [-2.162, 3.057, -5.405], [-15.133, 3.057, -5.405], [-10.809, 1.529, -3.243], [-6.486, 1.529, -3.243], [-2.162, 1.529, -3.243], [-15.133, 1.529, -3.243], [-8.647, 0.0, -3.243], [-4.324, 0.0, -3.243], [0.0, 0.0, -3.243], [-12.971, 0.0, -3.243], [-8.647, 4.586, -1.081], [-4.324, 4.586, -1.081], [0.0, 4.586, -1.081], [-12.971, 4.586, -1.081], [-6.486, 3.057, -1.081], [-2.162, 3.057, -1.081], [-15.133, 3.057, -1.081], [-10.809, 3.057, -1.081], [-6.486, 1.529, 1.081], [-2.162, 1.529, 1.081], [-15.133, 1.529, 1.081], [-10.809, 1.529, 1.081], [-4.324, 0.0, 1.081], [0.0, 0.0, 1.081], [-12.971, 0.0, 1.081], [-8.647, 0.0, 1.081], [-4.324, 4.586, 3.243], [0.0, 4.586, 3.243], [-12.971, 4.586, 3.243], [-8.647, 4.586, 3.243], [-2.162, 3.057, 3.243], [-15.133, 3.057, 3.243], [-10.809, 3.057, 3.243], [-6.486, 3.057, 3.243], [-2.162, 1.529, 5.405], [-15.133, 1.529, 5.405], [-10.809, 1.529, 5.405], [-6.486, 1.529, 5.405], [0.0, 0.0, 5.405], [-12.971, 0.0, 5.405], [-8.647, 0.0, 5.405], [-4.324, 0.0, 5.405], [-6.498, 3.07, 7.516], [-2.136, 3.067, 7.514], [-4.316, 4.562, 7.531], [-15.11, 3.063, 7.544], [-10.811, 3.056, 7.556], [-8.658, 4.6, 7.598], [-17.273, 4.595, 7.594], [-12.963, 4.619, 7.642], [-6.455, 1.483, 9.65], [-2.162, 1.484, 9.652], [-4.31, 6.048, 9.695], [-15.143, 1.538, 9.756], [-8.623, 6.108, 9.789], [-17.299, 6.098, 9.78], [-10.784, 1.548, 9.781], [-12.957, 0.041, 9.84], [-6.422, 3.449, 11.283], [-2.181, 3.457, 11.278], [-15.156, 3.504, 11.448], [-10.736, 3.488, 11.518], [-4.298, 4.728, 11.969], [-8.514, 4.72, 12.067], [-0.08, 4.724, 12.077], [-12.965, 4.715, 12.137], [-1.546, 1.934, 15.085], [-7.4, 1.938, 15.248], [-12.98, 1.935, 15.263], [-10.209, 5.01, 15.478], [-13.138, 4.996, 15.504], [-7.269, 4.998, 15.54], [-1.523, 4.996, 15.545], [-15.97, 4.995, 15.603], [-4.392, 4.999, 15.631], [-4.489, 1.932, 15.715], [-15.891, 1.915, 15.721], [-7.313, 4.991, 18.42], [-1.534, 4.993, 18.403], [-13.065, 4.991, 18.402], [-7.403, 1.933, 18.457], [-4.432, 4.991, 18.479], [-15.932, 4.989, 18.46], [-10.191, 4.987, 18.474], [-12.962, 1.933, 18.432], [-4.429, 1.936, 18.493], [-15.946, 1.935, 18.478], [-1.54, 1.935, 18.496], [-10.178, 1.933, 18.564], [-1.539, 4.993, 21.312], [-15.94, 1.933, 21.361], [-7.317, 4.985, 21.34], [-4.43, 1.929, 21.393], [-13.057, 4.991, 21.301], [-10.191, 1.926, 21.405], [-15.955, 4.994, 21.37], [-13.082, 1.938, 21.313], [-4.424, 4.99, 21.396], [-1.544, 1.94, 21.334], [-10.183, 4.985, 21.404], [-7.292, 1.93, 21.374]]}, "structure_relaxed_in_r2scan": {"lattice_angstrom": [[0.0, 6.115, 0.0], [-17.295, 0.0, 0.0], [3.783, -0.147, 42.274]], "species": ["Y", "As", "As", "Y", "As", "Y", "As", "Y", "As", "As", "Y", "Y", "Y", "As", "Y", "Y", "Y", "As", "Y", "As", "Y", "As", "As", "Te", "Zn", "Zn", "Zn", "Zn", "Y", "Te", "Te", "Te", "Te", "Te", "Te", "Zn", "Te", "Zn", "Zn", "Zn", "Zn", "Zn", "Zn", "Te", "Te", "Te", "Te", "Zn", "Te", "Te", "Te", "Te", "Zn", "Zn", "Zn", "Zn", "Te", "Te", "Te", "Te", "Zn", "Zn", "Zn", "Zn", "Te", "Te", "Te", "Te", "Zn", "Zn", "Zn", "Zn", "Te", "Te", "Te", "Te", "Zn", "Zn", "Zn", "Zn", "Te", "Te", "Te", "Te", "Zn", "Zn", "Zn", "Zn", "Te", "Te", "Te", "Te", "Zn", "Zn", "Zn", "Zn", "Zn", "Zn", "Te", "Zn", "Zn", "Te", "Te", "Te", "Te", "Te", "Zn", "Te", "Zn", "Zn", "Te", "Zn", "Zn", "Zn", "Zn", "Zn", "Te", "Te", "Te", "Te", "Te", "Te", "Te", "Te", "Y", "Y", "Y", "As", "As", "Y", "Y", "As", "As", "As", "Y", "Y", "Y", "Y", "Y", "As", "As", "Y", "As", "Y", "Y", "Y", "Y", "Y", "Y", "As", "As", "As", "As", "As", "As"], "cartesian_positions_angstrom": [[-16.859, 2.099, -18.086], [-16.859, 5.151, -18.065], [-5.318, 5.144, -18.059], [-11.091, 2.07, -18.017], [-2.446, 2.074, -18.022], [-5.314, 2.105, -18.049], [-11.086, 5.124, -17.943], [-2.436, 5.144, -18.045], [-13.961, 2.064, -17.952], [-8.216, 2.074, -17.94], [-13.979, 5.127, -17.984], [-8.194, 5.137, -17.973], [-5.294, 5.132, -15.282], [-16.918, 2.07, -15.237], [-16.834, 5.128, -15.26], [-11.136, 5.115, -15.157], [-2.436, 2.073, -15.175], [-5.269, 2.072, -15.127], [-8.087, 2.035, -15.098], [-13.989, 5.1, -14.998], [-14.124, 2.069, -15.094], [-8.221, 5.133, -14.974], [-2.432, 5.124, -15.03], [-11.103, 2.06, -14.72], [-5.698, 3.294, -12.973], [-16.901, 3.002, -12.939], [-6.831, 5.449, -12.707], [-16.426, 5.43, -12.184], [-2.188, 4.947, -12.194], [-2.079, 1.886, -11.974], [-14.976, 1.523, -11.898], [-7.443, 1.704, -11.846], [-12.974, 4.691, -9.908], [-4.348, 4.624, -9.83], [-8.681, 4.73, -9.832], [-15.008, 3.04, -9.716], [-17.31, 4.601, -9.653], [-6.632, 3.109, -9.663], [-2.228, 3.097, -9.501], [-10.834, 3.461, -9.201], [-13.004, 6.03, -7.661], [-4.345, 6.059, -7.618], [-8.614, 6.11, -7.617], [-6.466, 1.531, -7.557], [-15.11, 1.533, -7.546], [-10.823, 1.482, -7.529], [-2.181, 1.472, -7.506], [-17.264, 0.047, -7.536], [-12.971, 4.586, -5.405], [-8.647, 4.586, -5.405], [-4.324, 4.586, -5.405], [0.0, 4.586, -5.405], [-10.809, 3.057, -5.405], [-6.486, 3.057, -5.405], [-2.162, 3.057, -5.405], [-15.133, 3.057, -5.405], [-10.809, 1.529, -3.243], [-6.486, 1.529, -3.243], [-2.162, 1.529, -3.243], [-15.133, 1.529, -3.243], [-8.647, 0.0, -3.243], [-4.324, 0.0, -3.243], [0.0, 0.0, -3.243], [-12.971, 0.0, -3.243], [-8.647, 4.586, -1.081], [-4.324, 4.586, -1.081], [0.0, 4.586, -1.081], [-12.971, 4.586, -1.081], [-6.486, 3.057, -1.081], [-2.162, 3.057, -1.081], [-15.133, 3.057, -1.081], [-10.809, 3.057, -1.081], [-6.486, 1.529, 1.081], [-2.162, 1.529, 1.081], [-15.133, 1.529, 1.081], [-10.809, 1.529, 1.081], [-4.324, 0.0, 1.081], [0.0, 0.0, 1.081], [-12.971, 0.0, 1.081], [-8.647, 0.0, 1.081], [-4.324, 4.586, 3.243], [0.0, 4.586, 3.243], [-12.971, 4.586, 3.243], [-8.647, 4.586, 3.243], [-2.162, 3.057, 3.243], [-15.133, 3.057, 3.243], [-10.809, 3.057, 3.243], [-6.486, 3.057, 3.243], [-2.162, 1.529, 5.405], [-15.133, 1.529, 5.405], [-10.809, 1.529, 5.405], [-6.486, 1.529, 5.405], [0.0, 0.0, 5.405], [-12.971, 0.0, 5.405], [-8.647, 0.0, 5.405], [-4.324, 0.0, 5.405], [-6.5, 3.072, 7.523], [-2.137, 3.07, 7.521], [-4.316, 4.567, 7.524], [-15.105, 3.067, 7.55], [-10.813, 3.058, 7.564], [-8.657, 4.604, 7.586], [-17.271, 4.596, 7.575], [-12.959, 4.627, 7.633], [-6.454, 1.488, 9.641], [-2.159, 1.486, 9.642], [-4.31, 6.046, 9.704], [-15.134, 1.534, 9.735], [-8.619, 6.096, 9.8], [-17.296, 6.088, 9.779], [-10.777, 1.55, 9.768], [-12.949, 0.031, 9.86], [-6.433, 3.454, 11.288], [-2.167, 3.465, 11.271], [-15.137, 3.504, 11.42], [-10.742, 3.484, 11.52], [-4.295, 4.728, 11.953], [-8.531, 4.726, 12.041], [-0.049, 4.719, 12.031], [-12.959, 4.716, 12.106], [-1.555, 1.93, 15.132], [-7.413, 1.936, 15.296], [-12.984, 1.931, 15.281], [-10.209, 4.995, 15.421], [-13.13, 4.992, 15.576], [-7.281, 4.995, 15.646], [-1.544, 4.988, 15.662], [-15.979, 4.989, 15.553], [-4.414, 4.995, 15.6], [-4.493, 1.933, 15.752], [-15.904, 1.928, 15.723], [-7.32, 4.989, 18.47], [-1.546, 4.989, 18.445], [-13.066, 4.989, 18.422], [-7.389, 1.933, 18.532], [-4.438, 4.99, 18.517], [-15.942, 4.988, 18.474], [-10.196, 4.987, 18.497], [-12.985, 1.933, 18.483], [-4.439, 1.933, 18.507], [-15.948, 1.93, 18.469], [-1.547, 1.935, 18.543], [-10.184, 1.93, 18.494], [-1.544, 4.992, 21.356], [-15.948, 1.933, 21.362], [-7.314, 4.985, 21.4], [-4.431, 1.931, 21.411], [-13.063, 4.991, 21.336], [-10.189, 1.93, 21.376], [-15.952, 4.992, 21.353], [-13.076, 1.938, 21.335], [-4.431, 4.992, 21.405], [-1.544, 1.938, 21.355], [-10.184, 4.986, 21.405], [-7.302, 1.929, 21.407]]}}], "notes_on_the_results": {"notes": ["at electron barriers under 0.19 eV the Fermi level is inside r²SCAN's own conduction band, whose electrons may hold the barrier up", "in 1 of its 3 cells the two crystals have mixed, so the interface isn't abrupt: the barrier there is that of the mixed layer found, and not of the contact's own crystal and face, and the interface energy includes the heat of that reaction, as far as this thin cell and short search let it go", "the search could add or remove atoms at the chemical potentials given, as if from a reservoir, and the interface energy includes what that gained; had the two crystals been their only source, with pure elements left over, the same cells would give 1.05 J/m², or less if those elements reacted in turn", "the calculated gap is 0.2 to 0.4 eV narrower than the measured one"]}, "run_times": ["structure search with the learned potential PET-MAD, 4 runs (73 to 165 atoms): 446 to 1,047 s each on 16 vCPUs (AMD EPYC).", "r²SCAN relaxation in our DFT code (73 atoms): 120 s on 16 vCPUs (Intel Xeon).", "r²SCAN single point in our DFT code (73 atoms): 218 s on 16 vCPUs (AMD EPYC).", "r²SCAN relaxation in our DFT code, 2 runs (155 to 165 atoms): 124 to 565 s each on 60 vCPUs (Intel Xeon).", "r²SCAN single point in our DFT code, 2 runs (155 to 165 atoms): 131 to 145 s each on 60 vCPUs (AMD EPYC)."]}